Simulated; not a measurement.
{"formula": "CoIr3", "space_group": "I4/mmm", "property": "plasma frequency and Fermi velocity", "method": {"name": "r²SCAN", "program": "The DFT code and BoltzTraP2 26.3.1", "known_error": "In our tests on 28 metals, its plasma frequencies missed the measured ones by 13% in the median and were mostly too high, most of all in the magnets Fe and FeSn, at 1.7 and 2.6 times the measured."}, "notes": ["BoltzTraP2 interpolated the bands from 851 irreducible k-points. The sums over the Fermi surface are at 300 K, without spin–orbit coupling. The plasma frequency is Drude's, unscreened. All electrons are taken to have one mean free path λ, which isn't calculated. Correlations that make electrons heavier are left out.", "These are the figures of the magnetic order that is given, and can change much with that order.", "The remaining notes are on the crystal's structure and ground state.", "r²SCAN puts the magnetic metals Cr, Fe and Co too low in energy beside many of their compounds, so one that has been made can seem unstable, most of all where that element is among its competing phases.", "A non-collinear magnetic order, of which none was calculated, may be lower.", "r²SCAN can give a metal moments that are too large, or that the real one lacks, and can choose the wrong order."], "caution": "The crystal's structure or ground state is in some doubt; see the notes after the results.", "structure": {"cell": {"a": 3.804, "c": 7.494}, "sites": [["Co", "2a", 0, 0, 0], ["Ir", "2b", 0, 0, 0.5], ["Ir", "4d", 0, 0.5, 0.25]], "relaxed_in": "r²SCAN", "starting_structure": "a calculated one from the Alexandria database"}, "values": {"plasma_frequency_eV": 6.37, "rms_fermi_velocity_1e5_m_per_s": 5.5, "resistivity_times_mean_free_path_1e-16_ohm_m2": 7.23, "lowest_plasma_frequency_eV": 5.69, "highest_plasma_frequency_eV": 6.68, "resistivity_times_mean_free_path_along_best_axis_1e-16_ohm_m2": 6.76, "resistivity_times_mean_free_path_along_worst_axis_1e-16_ohm_m2": 8.38, "spin_polarisation_of_current_percent": -15}, "ground_state": {"method": "r²SCAN", "program": "dft", "energy_above_hull_meV_per_atom": 3, "magnetic_order": "ferromagnetic"}, "notes_on_the_results": {"notes": ["The plasma frequency is 6.68 eV in the ab plane and 5.69 along c, with a root mean square of 6.37.", "The resistivity times λ is 6.76 × 10⁻¹⁶ Ω m² in the ab plane and 8.38 along c, with a harmonic mean of 7.23.", "The mean plasma frequency is 4.14 eV for the majority spin and 4.84 eV for the minority spin, which add in squares. In these sums the two spins have 0.27 and 0.42 states per eV and atom, with root-mean-square velocities of 5.74 and 5.35 × 10⁵ m/s. With one relaxation time, the current's spin polarisation is 15%, in favour of the minority spin.", "The remaining notes are on the crystal's structure and ground state.", "Learned potentials relaxed some other structures of this formula and put them higher, and DFT didn't calculate them, so one may still be lower."]}, "run_times": {"this_property": ["r²SCAN single point with band energies, 5 runs (4 atoms, 4,800 k-points, spin-polarised): from 11 s (bands at 320 k-points) to 18 s (bands at 851 k-points) on 16 vCPUs (AMD EPYC), summing to 68 s.", "BoltzTraP2, band interpolation and Boltzmann transport, 3 runs (4 atoms, 11 bands): from 16 s (163 irreducible k-points) to 22 s (301 irreducible k-points) on 4 vCPUs (Intel Xeon), summing to 59 s.", "Together these used 22 vCPU-minutes."]}}